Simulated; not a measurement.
{"material": "amorphous SiO₂/largely crystalline HfO₂ with an oxide layer of P, at 3.6×10¹⁴ cations/cm²", "family": "thinner and thicker dipole layers between amorphous silica and largely crystalline hafnia", "design": {"dopant": "P", "codopant": null, "share": 50, "cations": 4}, "added_cations_1e14_per_cm2": {"P": 3.63}, "method": "Learned potentials made this structure. NEP89 quenched the two films, and PET-MAD relaxed them, and then, with every mass set to 25 u, melted the middle of the stack at 5000 K, held it at 3200 K for 4.5 ps, cooled it to 1400 K in 9 ps and then to 100 K, and relaxed it. r²SCAN at 500 eV (PAW, Γ point, dipole correction) then relaxed it for up to 12 steps, towards 0.12 eV/Å. Atoms tagged 0 stayed where the potentials put them, and those tagged 2 moved as one body. The undoped stacks' and crystalline oxides' values were calculated beforehand in the DFT code, with the same PAW files. A threshold shift is the vacuum step of a blank, which is the same stack with a layer of HfO₂, less this stack's. In trials with P alone, at eight cations a cell, no chain of bonds joined the silica to the hafnia in 3 of 16 cells. The shift of such a cell is that of two separate faces with the oxide between them, and not of a bonded gate stack. The blank's layer has as many cations as this one. What HSE06 adds to the blank is taken from a blank with eight. No cell was tested for whether bonds still join the silica to the hafnia.", "check_against_measurements": "At this dose the method failed its check. With La, Al and Y, mean shifts from the blank were 0.165 V off, where predicting no shift gives 0.166, though the three came out in the measured order. From the stack with no layer, which wasn't the check's zero, they were 0.05 V off. The measured values were interpolated or scaled from other doses, and the other elements and quantities are unchecked at this one. No measured shift was compared for P.", "limits": "There is no silicon channel, gate metal or fixed charge, and the layer was put at the interface by hand. The potentials have no explicit long-range electrostatics. PET-MAD's energies favour large dipoles more than r²SCAN's do, so it probably exaggerates differences between layers. The slab's free faces can set its gap. The melt's height is fixed by an assumed volume for each oxide, which the added thickness mostly repeats.", "note": "This is one small glass. Its step scatters from glass to glass by 0.6 to 1.2 V, depending on the layer, so only the mean of many is a prediction. A state's shares are as the DFT code divides it among the atoms, and another division would give other shares.", "zero_of_the_shifts": "The blank only adds HfO₂ to HfO₂, which should shift nothing, yet its vacuum step lies 0.21 ± 0.05 V from that of the stack with no layer, for an unknown cause. So the zero of these shifts is unsure by about that much, and those from the blank were mostly more negative than the measured ones.", "threshold_shift_of_all_cells_V": {"mean": -0.43, "standard_error": 0.091, "cells": 123, "mean_from_the_stack_with_no_layer": -0.207}, "r2SCAN": {"vacuum_step_hafnia_less_silica_eV": -0.653, "slab_gap_eV": 4.314, "highest_filled_state_shares": {"O": 0.94, "Si": 0.0, "Hf": 0.06, "P": 0.0}, "lowest_empty_state_shares": {"O": 0.4, "Si": 0.0, "Hf": 0.6, "P": 0.0}, "threshold_shift_V": -0.025, "largest_force_left_eV_per_angstrom": 0.045, "dopants": {"P": {"effective_coordination_number": 3.9, "oxygen_bond_angstrom": 1.539, "share_of_its_oxygens_on_Si": 0.13, "share_of_its_oxygens_on_Hf": 0.73}}, "Si_O_Si_bridges": 46, "oxygens_on_one_Si": 4, "O_O_bonds": 0}, "structure_from_the_learned_potentials": {"cell_angstrom": [10.5, 10.5, 28.0], "elements": "O Si O Si O O O O O O Si O Si O O O O Si O Si O O O Si O O Si O O O O Si Si Si O O Si O Si O O O O O O O Si Si Si O Si O Si Si O Si O O O O Si O Si Si O O O O O O Si O O Hf O O O O O O O Hf O O Hf O O Hf Hf Hf Hf O O O O O Hf O O O O O Hf O Hf Hf Hf O Hf O Hf Hf O O O Hf O Hf Hf O O O O Hf O O O O O O Hf O O Hf O O Hf O O Hf Hf O O O O O O P P O O O O O O O P P", "tags": "10001100010110110101101110011001111100011100111000100111100001000000010011211212221112221112221121211221212112211211211221221222211222112112221111111111111111", "positions_angstrom": [[3.139, 3.35, 11.842], [8.499, 0.38, 6.271], [6.005, 5.307, 7.863], [9.253, 5.872, 6.806], [7.47, 2.07, 11.817], [6.971, 3.778, 9.794], [2.183, 1.842, 8.051], [8.112, 10.235, 7.714], [0.698, 2.908, 6.131], [6.273, 8.976, 9.107], [9.8, 2.844, 6.978], [10.146, 6.301, 10.436], [0.984, 1.646, 9.191], [5.594, 0.103, 7.244], [1.233, 2.337, 13.545], [9.187, 0.414, 10.959], [1.512, 9.627, 7.72], [6.588, 8.428, 10.589], [10.091, 1.973, 8.315], [9.179, 7.278, 9.636], [4.297, 4.12, 9.567], [7.318, 10.379, 5.259], [6.838, 0.966, 9.608], [3.126, 4.503, 10.662], [6.948, 9.734, 11.538], [7.854, 5.862, 5.973], [1.434, 7.113, 5.956], [0.65, 9.455, 12.017], [2.944, 8.149, 9.635], [1.994, 0.681, 5.691], [9.397, 4.352, 7.344], [2.161, 9.704, 12.563], [10.403, 9.902, 10.648], [2.003, 2.178, 12.12], [0.798, 5.222, 12.578], [5.282, 7.665, 11.066], [5.011, 2.874, 6.056], [5.503, 6.865, 5.755], [4.252, 7.87, 5.763], [7.774, 7.342, 10.445], [3.144, 8.531, 12.111], [0.98, 0.137, 9.737], [9.069, 6.907, 8.069], [4.816, 9.271, 5.047], [9.858, 8.718, 9.737], [3.416, 5.994, 11.227], [7.752, 3.625, 11.221], [2.5, 8.381, 8.112], [2.096, 2.129, 6.447], [8.59, 2.023, 6.248], [3.683, 7.56, 10.962], [5.71, 4.23, 5.475], [5.738, 3.947, 8.739], [0.19, 4.947, 11.061], [9.363, 3.953, 11.084], [7.6, 0.646, 11.021], [1.12, 2.296, 10.715], [1.685, 7.072, 7.576], [0.053, 6.23, 5.838], [9.991, 10.393, 5.965], [1.025, 9.971, 6.19], [7.042, 4.412, 12.432], [6.66, 10.376, 8.426], [6.28, 5.552, 6.262], [3.852, 8.416, 7.23], [5.303, 1.534, 5.174], [3.381, 3.003, 6.022], [5.571, 2.79, 7.6], [1.128, 8.597, 5.362], [1.547, 4.64, 10.169], [5.718, 0.02, 5.621], [2.946, 6.941, 5.271], [1.078, 2.581, 19.047], [0.909, 9.283, 17.786], [6.41, 9.241, 21.133], [7.701, 9.903, 15.507], [1.204, 5.214, 19.344], [6.407, 3.995, 21.134], [9.768, 5.438, 17.178], [8.16, 3.668, 22.945], [8.159, 8.92, 22.946], [4.657, 5.109, 21.428], [1.799, 6.997, 14.097], [2.731, 10.202, 17.507], [9.903, 1.624, 18.795], [9.908, 9.243, 21.129], [1.166, 1.226, 22.892], [8.158, 10.358, 21.419], [0.983, 2.884, 15.524], [2.691, 1.557, 18.635], [8.381, 4.085, 17.204], [9.911, 1.268, 20.938], [4.66, 1.226, 22.892], [2.906, 3.996, 21.135], [4.801, 5.332, 19.401], [1.047, 0.06, 19.35], [4.66, 10.356, 21.42], [8.14, 0.161, 19.275], [1.157, 3.666, 22.953], [1.16, 4.802, 15.005], [9.967, 0.194, 17.294], [6.409, 6.519, 20.943], [2.908, 7.772, 22.524], [8.063, 5.645, 19.137], [2.908, 2.52, 22.52], [6.621, 3.428, 14.104], [9.909, 2.522, 22.52], [0.819, 8.476, 15.89], [4.502, 9.26, 17.495], [1.154, 8.92, 22.947], [1.158, 5.107, 21.427], [10.125, 6.418, 18.784], [4.369, 2.558, 18.989], [2.911, 1.273, 20.932], [9.912, 2.764, 16.803], [2.976, 6.044, 18.772], [4.654, 3.666, 22.948], [6.245, 6.683, 18.847], [8.203, 9.637, 17.57], [9.912, 3.992, 21.134], [8.152, 1.23, 22.89], [2.346, 2.26, 16.675], [1.165, 6.479, 22.896], [1.157, 10.359, 21.419], [1.487, 7.488, 18.461], [2.913, 6.522, 20.94], [2.907, 9.247, 21.138], [9.908, 6.518, 20.943], [8.16, 6.478, 22.898], [9.514, 8.26, 18.177], [6.152, 1.816, 18.88], [6.407, 1.269, 20.934], [4.66, 8.916, 22.946], [6.41, 7.77, 22.524], [5.172, 4.338, 15.149], [8.143, 2.759, 18.78], [9.909, 7.775, 22.522], [6.569, 8.478, 17.922], [5.175, 10.072, 15.698], [6.407, 2.521, 22.518], [8.161, 5.108, 21.425], [4.659, 6.476, 22.902], [2.684, 0.682, 12.166], [4.896, 0.039, 19.056], [6.738, 0.887, 17.088], [4.277, 7.611, 18.565], [2.198, 9.508, 14.186], [0.61, 5.865, 14.022], [5.203, 4.629, 16.679], [6.062, 3.492, 17.321], [6.147, 5.841, 16.954], [3.772, 4.929, 17.126], [8.011, 3.901, 15.242], [3.306, 8.015, 15.913], [9.779, 6.41, 14.237], [6.428, 1.448, 14.586], [6.494, 0.328, 15.623], [2.071, 8.227, 15.081]]}, "structure_after_r2SCAN": {"cell_angstrom": [10.5, 10.5, 28.0], "elements": "O Si O Si O O O O O O Si O Si O O O O Si O Si O O O Si O O Si O O O O Si Si Si O O Si O Si O O O O O O O Si Si Si O Si O Si Si O Si O O O O Si O Si Si O O O O O O Si O O Hf O O O O O O O Hf O O Hf O O Hf Hf Hf Hf O O O O O Hf O O O O O Hf O Hf Hf Hf O Hf O Hf Hf O O O Hf O Hf Hf O O O O Hf O O O O O O Hf O O Hf O O Hf O O Hf Hf O O O O O O P P O O O O O O O P P", "tags": "10001100010110110101101110011001111100011100111000100111100001000000010011211212221112221112221121211221212112211211211221221222211222112112221111111111111111", "positions_angstrom": [[3.104, 3.376, 11.792], [8.499, 0.38, 6.271], [6.005, 5.307, 7.863], [9.253, 5.872, 6.806], [7.445, 2.115, 11.792], [7.029, 3.713, 9.669], [2.183, 1.842, 8.051], [8.112, 10.235, 7.714], [0.698, 2.908, 6.131], [6.291, 8.972, 9.105], [9.8, 2.844, 6.978], [10.202, 6.33, 10.362], [0.977, 1.655, 9.167], [5.594, 0.103, 7.244], [1.054, 2.388, 13.39], [9.177, 0.47, 10.957], [1.512, 9.627, 7.72], [6.6, 8.417, 10.59], [10.091, 1.973, 8.315], [9.176, 7.296, 9.628], [4.331, 4.141, 9.582], [7.318, 10.379, 5.259], [6.818, 0.965, 9.608], [3.115, 4.533, 10.616], [6.962, 9.733, 11.527], [7.854, 5.862, 5.973], [1.434, 7.113, 5.956], [0.644, 9.449, 11.943], [2.949, 8.161, 9.624], [1.994, 0.681, 5.691], [9.397, 4.352, 7.344], [2.146, 9.751, 12.481], [10.366, 9.934, 10.616], [1.941, 2.227, 12.056], [0.815, 5.1, 12.399], [5.29, 7.646, 11.047], [5.011, 2.874, 6.056], [5.503, 6.865, 5.755], [4.252, 7.87, 5.763], [7.778, 7.32, 10.443], [3.192, 8.623, 12.054], [0.967, 0.156, 9.721], [9.069, 6.907, 8.069], [4.816, 9.271, 5.047], [9.786, 8.766, 9.71], [3.37, 6.022, 11.201], [7.764, 3.655, 11.11], [2.5, 8.381, 8.112], [2.096, 2.129, 6.447], [8.59, 2.023, 6.248], [3.69, 7.58, 10.952], [5.71, 4.23, 5.475], [5.738, 3.947, 8.739], [0.206, 4.92, 10.889], [9.359, 3.959, 10.922], [7.584, 0.66, 11.02], [1.078, 2.348, 10.653], [1.685, 7.072, 7.576], [0.053, 6.23, 5.838], [9.991, 10.393, 5.965], [1.025, 9.971, 6.19], [6.95, 4.487, 12.204], [6.66, 10.376, 8.426], [6.28, 5.552, 6.262], [3.852, 8.416, 7.23], [5.303, 1.534, 5.174], [3.381, 3.003, 6.022], [5.571, 2.79, 7.6], [1.128, 8.597, 5.362], [1.579, 4.642, 10.001], [5.718, 0.02, 5.621], [2.946, 6.941, 5.271], [0.741, 2.498, 18.677], [0.539, 9.248, 17.384], [6.03, 9.175, 20.7], [7.332, 9.851, 15.061], [0.838, 5.166, 18.889], [6.028, 3.928, 20.701], [9.353, 5.437, 16.74], [7.781, 3.602, 22.512], [7.78, 8.853, 22.513], [4.278, 5.042, 20.995], [1.632, 7.009, 13.756], [2.379, 10.141, 17.118], [9.551, 1.573, 18.38], [9.529, 9.176, 20.696], [0.787, 1.16, 22.46], [7.779, 10.291, 20.987], [0.703, 2.957, 15.318], [2.368, 1.48, 18.284], [7.986, 4.061, 16.864], [9.532, 1.202, 20.506], [4.281, 1.16, 22.459], [2.526, 3.929, 20.702], [4.421, 5.282, 18.966], [0.66, -0.001, 18.935], [4.28, 10.29, 20.988], [7.755, 0.103, 18.828], [0.777, 3.6, 22.52], [0.938, 4.899, 14.854], [9.6, 0.153, 16.848], [6.029, 6.452, 20.51], [2.529, 7.706, 22.091], [7.694, 5.554, 18.721], [2.529, 2.453, 22.087], [6.323, 3.328, 13.71], [9.53, 2.456, 22.088], [0.51, 8.372, 15.511], [4.168, 9.201, 17.124], [0.775, 8.853, 22.514], [0.779, 5.04, 20.994], [9.759, 6.384, 18.355], [4.027, 2.508, 18.639], [2.532, 1.206, 20.499], [9.594, 2.777, 16.519], [2.606, 6.017, 18.334], [4.275, 3.6, 22.515], [5.87, 6.619, 18.431], [7.841, 9.585, 17.124], [9.532, 3.925, 20.701], [7.772, 1.163, 22.457], [2.085, 2.254, 16.354], [0.785, 6.412, 22.463], [0.778, 10.292, 20.986], [1.111, 7.46, 18.07], [2.534, 6.456, 20.507], [2.528, 9.18, 20.705], [9.529, 6.452, 20.51], [7.781, 6.412, 22.465], [9.149, 8.225, 17.76], [5.794, 1.757, 18.466], [6.028, 1.202, 20.501], [4.28, 8.85, 22.513], [6.03, 7.704, 22.092], [4.861, 4.257, 14.723], [7.765, 2.7, 18.395], [9.53, 7.708, 22.089], [6.218, 8.409, 17.499], [4.8, 9.922, 15.251], [6.027, 2.455, 22.085], [7.781, 5.042, 20.992], [4.28, 6.409, 22.469], [2.642, 0.746, 12.123], [4.501, -0.012, 18.678], [6.298, 0.781, 16.659], [3.939, 7.58, 18.23], [2.1, 9.51, 14.086], [0.464, 5.858, 13.744], [4.865, 4.558, 16.25], [5.68, 3.406, 16.913], [5.844, 5.745, 16.541], [3.442, 4.904, 16.673], [7.67, 3.703, 14.911], [3.001, 7.844, 15.723], [9.612, 6.393, 13.759], [5.993, 1.35, 14.156], [6.088, 0.227, 15.186], [1.836, 8.163, 14.828]]}, "run_times": ["melt and quench of 2 cells with the learned potential PET-MAD, 64 runs (158 atoms): 2,179 to 6,415 s each on 4 vCPUs (AMD EPYC, Intel Xeon).", "r²SCAN relaxation, 128 runs (158 atoms): 103 to 735 s each on 16 vCPUs (AMD EPYC, Intel Xeon).", "HSE06 single point, 4 runs (158 atoms): 361 to 470 s each on 16 vCPUs (AMD EPYC)."]}